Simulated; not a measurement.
{"material": "amorphous Si₆₀Al₄₀ oxynitride with 5% N", "nominal_atomic_percent": {"Al": 14.51, "N": 3.19, "O": 60.53, "Si": 21.77}, "how_its_cells_were_made": "The learned potential PET-MAD-S 1.6 cooled 6 melts of about 102 atoms (starting temperature 3300 to 4300 K) at 74 to 95 K/ps, with its pressure corrected to DFT's, to 45% of their starting temperature, and then to 300 K in a few ps. VASP, in r²SCAN+rVV10 without spin, then relaxed each glass's atoms and volume at 0 K. Springs kept the hot anions from pairing. So fast a quench leaves more disorder than a real glass has, and the composition may really crystallise or unmix.", "cell": "Number 3 of 6. One cell's values scatter about the glass's.", "atoms_in_the_cell": {"Al": 14, "N": 4, "O": 59, "Si": 22}, "structure": {"method": "A learned potential's quench, last relaxed in r²SCAN+rVV10 by our DFT code.", "cubic_cell_side_angstrom": 10.852, "positions_angstrom": {"Al": [[7.21, 5.66, 2.08], [2.21, 6.19, 4.92], [5.14, 4.6, 8.95], [1.77, 2.97, 9.77], [5.48, 2.2, 3.36], [9.68, 6.76, 0.57], [5.47, 8.84, 6.62], [10.35, 5.53, 3.48], [8.12, 8.73, 1.58], [3.08, 10.65, 7.86], [3.73, 3.84, 5.46], [9.97, 2.28, 9.79], [0.36, 1.31, 7.48], [10.19, 6.54, 8.74]], "N": [[5.58, 0.33, 2.92], [5.45, 3.04, 9.9], [4.08, 5.55, 4.62], [10.43, 3.73, 4.19]], "O": [[10.39, 5.44, 1.58], [5.36, 3.28, 1.98], [6.68, 8.68, 7.82], [0.18, 3.15, 6.88], [4.09, 8.14, 3.96], [0.93, 3.17, 1.98], [4.09, 1.13, 8.43], [9.55, 1.29, 8.17], [2.26, 3.94, 8.41], [6.37, 3.13, 4.52], [4.95, 0.72, 0.22], [7.56, 10.19, 0.99], [8.49, 3.77, 5.94], [0.03, 7.44, 10.12], [9.5, 1.12, 0.16], [3.94, 2.25, 4.56], [7.69, 9.0, 3.3], [3.75, 9.58, 1.17], [1.5, 1.85, 4.19], [7.58, 0.27, 9.48], [8.18, 8.0, 5.66], [2.73, 7.55, 10.76], [6.71, 5.54, 5.54], [9.95, 1.41, 5.61], [8.75, 10.0, 7.19], [8.11, 4.84, 3.39], [1.64, 0.31, 7.02], [6.77, 5.24, 8.82], [0.21, 3.68, 10.48], [3.01, 2.27, 10.63], [3.23, 1.07, 2.32], [3.83, 9.56, 6.53], [4.69, 4.5, 6.95], [2.01, 5.1, 0.48], [10.16, 1.21, 3.06], [0.75, 1.75, 9.14], [7.87, 0.56, 4.22], [2.12, 4.61, 5.94], [3.73, 6.3, 1.93], [9.88, 9.74, 4.45], [0.34, 5.66, 7.66], [6.03, 6.57, 2.92], [2.09, 7.83, 5.5], [9.09, 7.5, 7.97], [3.14, 9.65, 9.28], [9.93, 9.81, 9.46], [1.27, 9.67, 0.23], [8.03, 6.99, 1.25], [7.22, 1.94, 0.87], [6.08, 9.71, 5.23], [8.6, 3.33, 9.49], [4.28, 5.58, 10.12], [4.91, 7.2, 6.62], [9.6, 7.14, 3.65], [1.17, 5.88, 3.64], [2.78, 10.39, 4.39], [7.14, 4.57, 0.55], [9.13, 5.77, 10.0], [9.83, 8.61, 1.05]], "Si": [[8.88, 10.75, 8.6], [4.49, 6.67, 3.29], [2.86, 1.07, 3.9], [10.74, 9.05, 10.59], [3.15, 8.97, 5.09], [1.24, 4.4, 7.3], [6.67, 10.33, 3.9], [3.28, 6.13, 0.37], [8.94, 8.4, 4.33], [2.8, 9.16, 10.75], [7.89, 4.7, 9.81], [7.43, 4.3, 4.79], [4.35, 1.73, 9.91], [5.2, 5.8, 6.0], [4.42, 0.14, 1.64], [7.95, 0.68, 0.19], [8.14, 8.49, 7.2], [9.9, 3.08, 5.62], [9.47, 0.46, 4.33], [0.68, 4.4, 0.99], [0.31, 2.5, 3.3], [6.16, 3.13, 0.58]]}}, "density": {"method": "The volume that VASP's r²SCAN+rVV10 gave after the learned potential's quench.", "known_error": "It was 4% from the measured density (root mean square) in 45 oxide glasses and dense films.", "g_per_cm3": 2.59}, "thermal_conductivity": {"method": "Calculated by the harmonic theory of Allen and Feldman, in r²SCAN+rVV10 without spin, by our plane-wave PAW DFT code. That relaxed the cell's atoms again at its volume, to 0.003 eV/Å, and found its force constants by perturbation theory, at 500 eV and Γ. They were interpolated to 4×4×4 wavevectors, with the long-ranged forces of the Born charges. A mode's diffusivity sums its couplings to the others by the heat flux, and we gave that sum's delta function a Gaussian's standard deviation of 1.6 meV, which is four spacings of the lower half of the modes. The modes have Bose–Einstein statistics, and the structure is frozen at every temperature. Anharmonicity, the long free paths of sound waves, any electrons' heat and a film's interfaces are left out.", "known_error": "It usually reads low, and it failed its check on films. For about 55 bulk oxide glasses at room temperature, it gave a median 0.8 of the measured value, and 0.65 to 1.1 for eight in ten. About a quarter of those were measured as diffusivities, which we multiplied by our own heat capacities. For 19 oxide and nitride films the median was 0.8 too, but that range was 0.5 to 1.6, and it predicted the changes between one laboratory's films no better than assuming none. In–Zn and In–Ga–Zn oxides read 0.45 to 0.75, and no oxide of Hf or Zr could be checked. Other temperatures are nearly unchecked, and the cold values can be much lower still, as Si₃N₄'s was at 100 K.", "cautions": ["Some of these results are doubtful; see the notes after them."], "at_300_k_w_per_m_k": 1.02, "along_x_y_and_z_at_300_k_w_per_m_k": [1.0, 1.21, 0.845], "by_temperature_w_per_m_k": {"100 K": 0.464, "150 K": 0.671, "200 K": 0.823, "250 K": 0.935, "300 K": 1.02, "400 K": 1.13, "500 K": 1.2, "600 K": 1.25}, "notes_on_the_results": {"cautions": ["In this cell, some interpolated modes away from Γ are imaginary, and are left out."]}}, "dielectric_response": {"method": "Perturbation theory in r²SCAN+rVV10 by our DFT code, on a shifted 2×2×2 mesh, with the ions' part from the harmonic modes at Γ. One soft mode can dominate that part in a cell.", "known_error": "These weren't themselves checked against measurements. In 356 oxide cells both constants were a median 2% above those of a method in VASP, whose static constant erred by about 25% against measured oxides. That one was 1.6 to 1.8 times too high for five of nine films with much La or Zr, and only 0.4 to 0.6 of the four highest measured constants, those of Nb₂O₅, SrTa₂O₆, LaLuO₃ and a bismuth borate.", "electronic_dielectric_constant": 2.5, "static_dielectric_constant": 6.1, "mean_born_charges_e": {"Al": 2.73, "N": -1.98, "O": -1.7, "Si": 3.19}}, "run_times": ["r²SCAN+rVV10 relaxation, perturbation theory with a field and Allen–Feldman sums in our DFT code (99 atoms): 379 s on 16 vCPUs (AMD EPYC)."]}